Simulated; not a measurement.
{"formula": "Na2HgPdF8", "space_group": "P2/m", "property": "orbital make-up of the electronic states", "method": {"name": "r²SCAN, with Löwdin's projections of the states", "program": "our DFT code", "known_error": "In our tests on 61 crystals, our DFT code and VASP agreed within 0.05 eV on a centre and 1 point on a share nine times in ten, but another choice of orbitals often changes a share by 10 to 60% of itself, and typically moves a centre by 0.1 eV, or by 0.3 for an early metal's d and 0.7 for a metal's p."}, "notes": ["Our DFT code projects the states on free atoms' orbitals, made orthogonal by Löwdin's method, and our own script averages over energy, so counts and shares are approximate.", "A shell's centre is the mean energy of the middle 80% of its filled states, over all its element's atoms, and its marks are the means around their 10% and 90% points. Its count includes its share of the bonds, so a formally empty shell has one too.", "What a shell has below the lowest energy that is counted, as in the 2s bands of N, O and F, is left out, so its count can be short.", "Energies are from the valence-band top, and states are counted down to −12 eV, or −17 for Hg 5d. A shell may have gaps between its marks, so its centre is a mean and needn't be a level. Weight in a distant band can pull a mark far out, and the centre too.", "The shares of the highest filled and the lowest empty state are means over any states that are degenerate with them. Those within 0.3 eV can differ, since a flatter band nearby can outweigh that state.", "The rest of the states lies in shells that aren't named, such as most elements' outer s, or in no orbital, as between the atoms. Most metals' empty p shells aren't projected on, so their neighbours' counts and shares take in part of that weight.", "These states are calculated without spin–orbit coupling, which would split Hg 5d.", "The remaining notes are on the crystal's structure and ground state.", "In our tests on compounds of Rh, Ir, Pd, Pt or Au with oxygen or a halogen, the gap in r²SCAN was typically 30 to 50% narrower than HSE06's, which may itself be too wide."], "values": {"filled_shells": {"Hg 5d": {"electrons_per_atom": 9.8, "centre_eV": -4.23, "lower_mark_eV": -5.6, "upper_mark_eV": -1.5}, "Pd 4d": {"electrons_per_atom": 7.5, "centre_eV": -3.67, "lower_mark_eV": -6.1, "upper_mark_eV": -0.5}, "F 2p": {"electrons_per_atom": 5.6, "centre_eV": -2.79, "lower_mark_eV": -5.3, "upper_mark_eV": -1.2}}, "shares_within_0.3_eV_of_the_valence_band_top_percent": {"F 2p": 57, "Pd 4d": 21, "Hg 5d": 18, "the rest": 4}, "shares_within_0.3_eV_of_the_conduction_band_bottom_percent": {"Pd 4d": 51, "F 2p": 44, "the rest": 5}, "shares_of_the_highest_filled_state_percent": {"F 2p": 59, "Pd 4d": 20, "Hg 5d": 17, "the rest": 4}, "shares_of_the_lowest_empty_state_percent": {"Pd 4d": 51, "F 2p": 42, "the rest": 7}}, "structure": {"cell": {"a": 4.926, "b": 7.209, "c": 4.905, "beta": 93.05}, "sites": [["Na", "2i", 0, 0.258, 0], ["Hg", "1g", 0.5, 0, 0.5], ["Pd", "1h", 0.5, 0.5, 0.5], ["F", "2m", 0.1913, 0, 0.2085], ["F", "2n", 0.1978, 0.5, 0.2388], ["F", "4o", 0.3339, 0.3061, 0.7011]], "relaxed_in": "r²SCAN", "starting_structure": "a calculated one from the Alexandria database"}, "ground_state": {"method": "r²SCAN", "program": "our DFT code", "energy_above_hull_meV_per_atom": 22, "magnetic_order": "none"}, "run_times": {"this_property": ["Our DFT code, r²SCAN single point with density of states (12 atoms, 100 k-points, 1,056-point k-mesh for the density of states): 22 s on 16 vCPUs (Intel Xeon)."]}}